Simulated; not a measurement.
{"formula": "YRhAu2", "space_group": "P4/mmm", "property": "optical response and colour of a metal", "method": {"name": "r²SCAN", "program": "dft", "known_error": "In our tests on 21 metals, its reflectance near 633 nm missed the measured one by 4 percentage points in the median, but by 19 to 28 in copper, TiN and AuAl₂, and in an earlier test by 38 in VN."}, "notes": ["The spectrum is that of independent particles, without local fields or spin–orbit coupling. The free electrons' damping isn't calculated, but taken as 0.1 eV. The transitions between bands are smeared by 0.1 eV, and their lifetimes, which would smooth peaks and dips, are left out.", "A reflectance is a flat surface's at normal incidence, and the colour is that of its mirror reflection in daylight. They and ε are means over polarisations. The film is free-standing and has that mean ε, and the sunlight is AM1.5G. The sphere is far smaller than the wavelength, and a value for a range is a mean over photon energy. The dip is the lowest clear local minimum from 390 to 750 nm, and its place is only rough.", "r²SCAN puts the filled d bands of Au too high, so any transitions from them begin too low, in a true metal by some tenths of an eV.", "The lowest plasmon is taken as the first energy at which ε₁ rises through zero with an ε₂ under 2, or under 5 if that zero is sharp. The strongest peak of energy loss can lie far higher. Over 8 eV ε₁ often grazes zero, so the plasmon can be many eV wide, and another zero could have counted. Its energy hasn't been tested against measurement."], "values": {"unscreened_plasma_energy_of_free_electrons_eV": 3.51, "least_unscreened_plasma_energy_over_polarisations_eV": 3.03, "polarisation_of_plasmon_and_onset": "across c", "lowest_plasmon_eV": 11.56, "interband_onset_eV": null, "reflectance_percent": {"450 nm": 59, "550 nm": 55, "633 nm": 62, "650 nm": 63}, "permittivity_at_633_nm": {"ε1": -3.0, "ε2": 30}, "dip_in_reflectance": {"wavelength_nm": 530, "reflectance_percent": 54}, "interband_ε2": {"0.5 eV": 9.2, "0.75 eV": 12, "1 eV": 23, "1.25 eV": 34, "1.5 eV": 43, "2 eV": 28, "3 eV": 20, "5 eV": 4.7}, "plasmonic_quality_−ε1/ε2_at_633_nm": 0.1, "colour_CIELAB": {"L*": 80, "a*": 5, "b*": -2, "C*": 6}, "sunlight_absorbed_by_an_opaque_piece_percent": 42, "daylight_through_a_10_nm_film_percent": 18, "width_of_hyperbolic_range_eV": 0.0, "absorption_of_a_small_sphere_in_water_um2_per_um3": {"400 to 700 nm": 11, "700 to 1350 nm": 2.5}, "mean_interband_ε2_from_800_to_2500_nm": 25}, "structure": {"cell": {"a": 4.081, "c": 4.349}, "sites": [["Y", "1a", 0, 0, 0], ["Rh", "1c", 0.5, 0.5, 0], ["Au", "2e", 0, 0.5, 0.5]], "relaxed_in": "r²SCAN", "starting_structure": "a calculated one from the Alexandria database"}, "ground_state": {"method": "r²SCAN", "program": "dft", "energy_above_hull_meV_per_atom": 0, "magnetic_order": "none"}, "notes_on_the_results": {"notes": ["The free electrons' plasma energy is 3.51 eV (3.7 across c and 3.0 along c). The plasmon is given for light polarised across c, where the crystal conducts best. That polarisation's ε₁ first rises through zero at 0.58 eV, but with an ε₂ of 16 that is too damped to count as a plasmon. The lowest zero that is sharp, or has little loss, is the plasmon at 11.56 eV.", "Up to 8 eV, the mean ε₂ of the transitions between bands has local peaks of 43 at 1.5 eV and 5.6 at 7.1 eV. For light polarised across c, the ε₂ of the transitions between bands is already over 1 at 0.3 eV, the lowest energy that is looked at, so no onset is given. A clear window, in which it stays under 1 just above the plasmon, is looked for only where the plasmon lies under 5 eV.", "At 633 nm, depending on the polarisation, it reflects 60% across c and 65% along c, a contrast of 5 points.", "The absorption of a small sphere of it in water has no strong, clear peak between 0.5 and 5 eV, but rises to 97 μm² per μm³ by 5 eV. The sphere's plasmon needs ε₁ near −3.5 and a small ε₂.", "From 5.12 eV to 7.36 eV, ε₁ is negative for one polarisation and positive for another, and that is the widest of several such stretches. But to count as hyperbolic it has to be larger in size than ε₂ in both, and no such range is 0.05 eV wide. Within that stretch it comes nearest at 7.06 eV, where ε is −1.1 + 4.9i across c and 1.6 + 6.9i along c."]}, "run_times": {"this_property": ["r²SCAN single point with independent-particle optics (4 atoms, 810 k-points, 32 empty bands, k·p interpolation between the k-points): 3.5 min on 4 vCPUs (AMD EPYC)."]}}